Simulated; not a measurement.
{"formula": "Sm2(C4O4)3·4H2O", "space_group": "P2_1/c", "property": "effective masses", "method": {"name": "r²SCAN+rVV10 without spin–orbit coupling or phonons, as the bare bands' conductivity masses, averaged over each edge's carriers at 300 K", "program": "Our DFT code and BoltzTraP2 26.3.1"}, "notes": ["A carrier's mass is the harmonic mean over directions.", "The distance to the next band is the least at one k-point, among the states within 0.1 eV of the edge.", "A density-of-states mass gives the effective density of states at 300 K, and can lie under the conductivity mass where a band isn't parabolic.", "Real 4f levels, which are left out, can lie within the gap, and then take the place of a band edge.", "Coordinates of k are in the reciprocal axes of the conventional cell.", "The remaining notes are on the crystal's structure and ground state.", "Sm is calculated as trivalent, with its 4f electrons held in the core, so their moment and levels are left out. Its PAW file is pslibrary's, regenerated with an added f projector that was set by agreement with VASP.", "Sm's empty 4f level may really lie below the conduction band, and narrow the gap.", "The gap in r²SCAN+rVV10 is usually too narrow, unless a real 4f level lies inside it."], "caution": "Some of these results are doubtful; see the notes after them.", "structure": {"cell": {"a": 6.959, "b": 16.458, "c": 6.883, "beta": 102.66}, "sites": [["Sm", "4e", 0.2413, 0.0804, 0.487], ["H", "4e", 0.0787, 0.0854, 0.0421], ["H", "4e", 0.0956, 0.613, 0.3563], ["H", "4e", 0.2761, 0.2161, 0.1843], ["H", "4e", 0.4862, 0.1768, 0.2239], ["C", "4e", 0.0644, 0.7037, 0.9177], ["C", "4e", 0.1706, 0.6287, 0.918], ["C", "4e", 0.2282, 0.749, 0.865], ["C", "4e", 0.3325, 0.6711, 0.8575], ["C", "4e", 0.3756, 0.0344, 0.9399], ["C", "4e", 0.4768, 0.009, 0.1396], ["O", "4e", 0.0236, 0.0786, 0.1603], ["O", "4e", 0.0989, 0.215, 0.5364], ["O", "4e", 0.1199, 0.5592, 0.9686], ["O", "4e", 0.2284, 0.0737, 0.8517], ["O", "4e", 0.2755, 0.6791, 0.3456], ["O", "4e", 0.3599, 0.1753, 0.2643], ["O", "4e", 0.4664, 0.015, 0.3187], ["O", "4e", 0.4954, 0.6546, 0.8218]], "relaxed_in": "r²SCAN+rVV10", "starting_structure": "a measured one from the Crystallography Open Database"}, "values": {"electron_mass_mₑ": 2.6, "electron_masses_by_direction_mₑ": {"at 6° from c": 1.1, "at 6° from the normal to the bc plane": 4.4, "along b": 22}, "electron_mass_within_layers_mₑ": 1.8, "electron_density_of_states_mass_mₑ": 4.8, "effective_density_of_conduction_states_at_300_K_per_cm3": 2.6e+20, "conduction_bottom_at": "zone-boundary point k = (0, 0.5, 0.5)", "distance_to_the_next_conduction_band_eV": 0.0, "hole_mass_mₑ": 14, "hole_masses_by_direction_mₑ": {"at 9° from [10−1]": 11, "along b": 12, "at 10° from [101]": 27}, "hole_mass_within_layers_mₑ": 15, "hole_density_of_states_mass_mₑ": 11, "effective_density_of_valence_states_at_300_K_per_cm3": 8.7e+20, "valence_top_at": "near k = (0.16, 0, 0.17)", "distance_to_the_next_valence_band_eV": 0.0}, "ground_state": {"method": "r²SCAN+rVV10", "program": "our DFT code", "energy_above_hull_meV_per_atom": 237, "magnetic_order_without_4f_moments": "none"}, "notes_on_the_results": {"notes": ["Two bands meet at the conduction bottom, to within 5 meV.", "HSE06 puts the valence top at Γ, so the holes' masses may differ from these."], "on_the_method": {"known_error": "We have no test on bands as narrow as its holes', whose masses depend strongly on the functional, and whose real carriers often hop as small polarons."}}, "run_times": {"this_property": ["Our DFT code, r²SCAN+rVV10 single point with band energies, 6 runs (76 atoms, 16 k-points): from 18 s (bands at 2 k-points) to 2.2 min (bands at 320 k-points) on 16 vCPUs, summing to 7.5 min.", "BoltzTraP2, band interpolation and Boltzmann transport (76 atoms, 17 bands, 438 irreducible k-points): 5 s on 4 vCPUs (AMD EPYC).", "Together these used 2.0 vCPU-hours."]}}